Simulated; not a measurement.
{"formula": "Ag2PbCdF8", "space_group": "I-4m2", "property": "band gap", "method": {"name": "HSE06, without phonons or spin–orbit coupling, but for the values that name the coupling", "program": "dft", "known_error": "In our tests on 80 compounds of Cu or Ag, HSE06 missed the measured gap by 0.35 eV on average, and was usually too narrow."}, "notes": ["The change that spin–orbit coupling makes to the gap is from HSE06 made self-consistent with it.", "In our tests on five halides of Tl or Pb, HSE06's gap with the coupling was 0.4 to 1.0 eV narrower than the measured one.", "The remaining notes are on the crystal's structure and ground state.", "r²SCAN puts Cu's and Ag's filled d levels too high, so such a compound's gap is typically 1 to 2 eV too narrow, and can close."], "structure": {"cell": {"a": 5.569, "c": 10.686}, "sites": [["Ag", "2a", 0, 0, 0], ["Ag", "2c", 0, 0.5, 0.25], ["Pb", "2b", 0, 0, 0.5], ["Cd", "2d", 0, 0.5, 0.75], ["F", "16j", 0.2217, 0.2383, 0.6205]], "relaxed_in": "r²SCAN", "starting_structure": "a calculated one from the Alexandria database"}, "values": {"band_gap_eV": 0.81, "gap_type": "direct", "valence_top_at": "Γ", "conduction_bottom_at": "Γ", "least_direct_gap_eV": 0.81, "band_gap_with_spin_orbit_eV": 0.74, "least_direct_gap_with_spin_orbit_eV": 0.74}, "ground_state": {"method": "r²SCAN", "program": "dft", "energy_above_hull_meV_per_atom": 58, "band_gap_eV": 0.0, "band_gap_with_spin_orbit_eV": 0.0, "magnetic_order": "none"}, "notes_on_the_results": {"notes": ["The structure was relaxed as a metal's, since r²SCAN leaves it no gap."]}, "run_times": {"this_property": ["HSE06 single point with band energies, 2 runs (12 atoms, 5×5×5 k-mesh): 42 s (bands at 3 k-points) and 64 s (bands at 10 k-points) on 16 vCPUs (Intel Xeon).", "HSE06 single point (12 atoms, 5×5×5 k-mesh): 42 s on 16 vCPUs (Intel Xeon).", "HSE06+SOC single point with band energies, 2 runs (12 atoms, 5×5×5 k-mesh): 6.8 min (bands at 2 k-points) and 7.5 min (bands at 3 k-points) on 32 vCPUs (Intel Xeon).", "Together these used 8.3 vCPU-hours."]}}